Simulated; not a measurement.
{"property": "adsorption energy", "adsorbate": "HNMe2", "adsorbate_name": "dimethylamine", "adsorbate_formula": "C2H7N", "surface": "bare monoclinic ZrO₂(-111)", "series": ["Adsorption of ammonia and the methylamines on bare monoclinic ZrO₂(-111), changing the number of methyl groups", "Adsorption of the secondary amines on bare monoclinic ZrO₂(-111), changing the alkyl groups", "Adsorption of HNMe2 on bare oxides, changing the oxide", "Adsorption of HNMe2 on monoclinic ZrO₂(-111), changing how the surface is ended"], "definition": "The energy of the slab with one adsorbate, less those of the relaxed clean slab and the free adsorbate, so that a negative one means binding. It has no zero-point, thermal or spin–orbit term.", "method": "Plane-wave PAW DFT, with a dipole correction and Gaussian smearing of 0.01 eV, extrapolated to none. r²SCAN+rVV10 relaxed the slabs at a cutoff of 570 eV with the Γ point. rev-vdW-DF2, RPBE-D3, HSE06-D3 and ωB97M-V are self-consistent single points on those structures, at 510 eV (570 for ωB97M-V). D3 is the dftd3 library's, with zero damping for RPBE and Becke–Johnson damping for HSE06. The free adsorbate is in a box, at Γ, relaxed from a conformer that the learned potential OrbMol chose. The DFT code's cutoffs are the middle of a smooth edge, and its single points have its search for lower electronic states. The slab's runs have no spin, and that with the adsorbate was tested for a magnetic state.", "slab": "The slab was cut from the bulk crystal, with 3 trilayers, of which the lowest is held. Its back is bare and relaxed. Its cell has 72 O and 36 Zr, and one adsorbate on one side, which is 0.75 per nm².", "search": "The learned potential PET-MAD with D3 proposed poses from 80 starts and 48 further moves. DFT took a few steps in 10 trials, and went on to relax 3. The search was for the whole molecule, and didn't look for its reactions, whose products may lie much lower. Starts were put in contact, so a barrier may lie between the gas and a structure here.", "known_errors": "Against 25 measured energies of small molecules on bare MgO, TiO₂ and ZnO, r²SCAN+rVV10 passed our check. It missed them by 0.12 eV on average (20% of their mean), always binding too strongly, and changes between like cases by 0.08 eV (23%). The other methods' errors in the energies were 9% in rev-vdW-DF2, 17% in RPBE-D3, 24% in HSE06-D3 and 19% in ωB97M-V. In 76 adsorptions of molecules on silicon and, less often, its oxide and nitride, mostly weak ones, the mean differences from our values corrected to CCSD(T) were 8% (0.05 eV) for r²SCAN+rVV10, 10% for rev-vdW-DF2, 12% for ωB97M-V, 15% for RPBE-D3 and 17% for HSE06-D3. In 70 random cases, two searches that were at least as thorough as this one differed by over 0.05 eV in five (by up to 1.2 eV, or about 50%), and in a sixth only one of them found a minimum with the molecule whole. So a lower structure is missed in a few per cent or more. In 25 cases, 1.3 to 2 times the area moved the energy by 0.02 eV on average (1%), and 0.19 at most. In 27 cases on nine crystalline faces, a slab half as thick again moved it by 0.01 eV on average (1%) and 0.08 at most, but on rutile TiO₂(110) the thickness moved it by up to 0.3 eV (12%).", "adsorption_energy_eV": {"r²SCAN+rVV10": -1.57, "rev-vdW-DF2": -1.42, "RPBE-D3": -1.39, "HSE06-D3": -1.58, "ωB97M-V": -1.63}, "agreement": "The 5 functionals agree on the sign. They span 0.24 eV, or 15% of r²SCAN+rVV10's value.", "log10_of_the_desorption_rate_per_s": {"about": "Only an estimate, which takes the binding energy for the barrier. Its prefactor of 1e16 per second is assumed, and could be off by two or three powers of ten. Each 0.1 eV of error in the energy is about another, and r²SCAN+rVV10 mostly binds too strongly, so the true rate is probably higher, and may lie outside the range. A reaction may come first.", "150 °C": {"r²SCAN+rVV10": -3, "range_over_the_functionals": [-3, -1]}, "300 °C": {"r²SCAN+rVV10": 2, "range_over_the_functionals": [2, 4]}}, "in_r²SCAN+rVV10": {"geometry": {"about": "A bond here is a distance within 0.4 Å of the sum of two covalent radii, or 0.3 Å with H.", "binding": "Its N is bonded to 1 Zr of the surface.", "bonds_to_the_surface": {"adsorbate N (which had bonds to 2 C and 1 H) to surface Zr (which had bonds to 6 O)": {"ang": [2.4], "bond_index_ICOBI": [0.34]}}, "height_of_its_lowest_N_over_the_outermost_O_ang": 1.23, "its_most_changed_bonds_free_and_adsorbed_ang": {"C–N": [[1.452, 1.472], [1.452, 1.466]], "C–H": [[1.103, 1.09], [1.103, 1.09], [1.092, 1.095], [1.092, 1.095]], "N–H": [[1.012, 1.024]]}, "angles_free_and_adsorbed_deg": {"at its bonded N": [[109.4, 109.4, 112.1], [108.1, 109.4, 111.0]]}, "largest_move_in_the_slab_but_for_H_ang": {"O": 0.14}, "shortest_distance_to_its_periodic_images_ang": 8.06}, "parts_of_the_energy_eV": {"straining_the_slab": 0.18, "straining_the_adsorbate": 0.03, "joining_the_two_in_those_shapes": -1.78}, "rVV10's_term_within_the_whole_eV": -0.31, "bader_charges_e": {"net_on_the_adsorbate's_atoms": 0.07, "at_its_closest_bonds_before_and_after": {"adsorbate N (which had bonds to 2 C and 1 H)": [-1.03, -1.12], "surface Zr (which had bonds to 6 O)": [2.65, 2.67]}}, "dipole_of_the_free_adsorbate_debye": 0.97, "shift_of_the_vacuum_level_on_adsorption_eV": -0.61, "other_relaxed_structures": [{"binding": "Its N is bonded to 1 Zr of the surface.", "closest_bonds": ["adsorbate N (which had bonds to 2 C and 1 H) to surface Zr (which had bonds to 6 O), 2.46 Å"], "energy_from_the_same_zero_eV": -1.46}], "structure": {"about": "In Å, from the slab's nearest atom, with z along the outward normal.", "cell_ang": [[11.97, 0.0, 0.0], [-4.981, 11.115, 0.0], [0.0, 0.0, 30.0]], "adsorbate": ["C -2.64 -2.68 2.10", "N -1.46 -2.64 1.22", "C -0.35 -3.40 1.80", "H -3.44 -2.08 1.67", "H -2.99 -3.71 2.17", "H -2.41 -2.31 3.10", "H -1.16 -1.67 1.11", "H 0.56 -3.19 1.23", "H -0.56 -4.47 1.75", "H -0.16 -3.11 2.84"], "nearest_atoms_of_the_slab": ["O 0.00 0.00 0.00", "Zr -2.09 -3.00 -1.07", "O -2.74 -0.84 -0.52", "O -0.06 -2.43 -1.28", "O -0.84 -4.77 -0.95", "O -3.30 -4.59 -0.43", "Zr 1.08 -4.23 -1.47", "O 2.95 -4.64 -0.54", "Zr -1.48 0.97 -0.93", "O -0.61 -7.33 -0.01", "Zr 1.15 -0.76 -1.46", "O -6.26 -3.64 0.00", "Zr -4.58 -0.51 -1.45", "O -4.11 -2.54 -1.91", "Zr -2.14 -6.46 -0.92", "O 3.01 -0.84 -0.45", "O 2.32 -2.66 -2.16"]}}, "orbital_levels_from_the_vacuum_eV": {"about": "A thin slab's edges differ from a thick crystal's, and may be those of either face. An empty level within 1.2 eV of the vacuum is left out.", "r²SCAN+rVV10": {"clean_slab_over_the_whole_zone": {"highest_filled": -6.85, "lowest_empty": -2.74}, "free_adsorbate": {"highest_filled": -5.28}, "with_the_adsorbate_on_the_mesh": {"highest_filled": -6.27, "lowest_empty": -2.12, "shares_of_those_on_the_adsorbate": [0.0, 0.0]}}, "HSE06": {"clean_slab_over_the_whole_zone": {"highest_filled": -7.54, "lowest_empty": -2.34}, "free_adsorbate": {"highest_filled": -6.07}, "with_the_adsorbate_on_the_mesh": {"highest_filled": -6.96, "lowest_empty": -1.72, "shares_of_those_on_the_adsorbate": [0.0, 0.0]}}}, "runs_below": "They are those on the slab with its adsorbate, and any that ran out of memory. The references' had like inputs, and are left out with their warnings. The first steps were stopped after six on purpose, which the DFT code can call a failure.", "run_times": ["search for poses with the learned potential PET-MAD-S 1.6.0 and D3 (118 atoms): 1,562 s on 16 vCPUs (AMD EPYC).", "r²SCAN+rVV10 first steps from several poses in the DFT code, 3 runs (118 atoms): 253 to 504 s each on 8 vCPUs (AMD EPYC).", "r²SCAN+rVV10 relaxation, 2 runs (118 atoms): 166 to 241 s each on 8 vCPUs (AMD EPYC).", "run in the DFT code that needed more memory: 264 s on 8 vCPUs (AMD EPYC).", "r²SCAN+rVV10 single point (118 atoms): 192 s on 16 vCPUs (AMD EPYC).", "r²SCAN+rVV10 single point (118 atoms): 289 s on 8 vCPUs (AMD EPYC).", "rev-vdW-DF2 and RPBE single points (118 atoms): 72 s on 8 vCPUs (Intel Xeon).", "HSE06 single point (118 atoms): 21 s on one H200.", "ωB97M-V single point (118 atoms): 40 s on one H200."]}